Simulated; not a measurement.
{"property": "XPS core-level shifts at a defect", "host": "monoclinic ZrO₂", "formula": "ZrO2", "space_group": "P2_1/c", "defect": "Hf on a site of Zr next to a vacancy of O", "symbol": "Hf_Zr–v_O(0)", "charge": 0, "series": ["Core-level shifts of Hf in monoclinic ZrO₂", "Core-level shifts of the host's atoms around a guest on a site of Zr next to a vacancy of O in monoclinic ZrO₂"], "method": "Every value is calculated by DFT, and not measured, in the plane-wave PAW program VASP 6.6.1. The cell has 144 sites, on a lattice from r²SCAN in our DFT code, with one mean-value k-point, a cutoff of 410 eV and the PAW files Hf_sv_GW, O and Zr_sv. The start is the lowest state of this charge in an earlier search of many sites, shapes and spins, in r²SCAN and HSE06. Its relaxation is in the meta-GGA r²SCAN, as a closed shell. That state's bonds, charges and core levels are used to choose at most three atoms, within 5.5 Å of the defect. On that structure, r²SCAN, the screened hybrid HSE06 and the GGA PBEsol give each one's binding energy as the difference of two total energies (ΔSCF), without and with a whole core hole. Its electron leaves the cell, the valence electrons relax, and the atoms and the other core electrons are held. The hole has no spin, and there is no spin–orbit coupling. Such an energy holds a constant of the PAW file, so only its shift is given, from a reference in the same supercell. Our own code aligns each cell with the perfect one by its far atoms' core levels, and takes out the potential of a charged defect's images, as Kumagai and Oba's point charges (Phys. Rev. B 89, 195205) in the crystal's calculated static permittivity. Bader charges are from critic2, with the smooth valence density summed in the whole density's basins, so they can differ from all-electron ones. The warm-ups start from neutral atoms' density, which in a charged cell draws a harmless warning from VASP's mixer (BRMIX).", "definitions": "A positive shift is to a higher binding energy. It's that between two peaks of one sample, with one Fermi level, in the limit of few defects. A defect that moves the Fermi level also moves all the peaks together, which isn't counted. A charged defect's own potential is counted, with no screening by free carriers or by a nearby defect of the other sign. The initial-state part is from the Kohn–Sham core level in the ground state, and the screening part is the rest, which is negative where the electrons screen the hole better than at the reference. The final state is the one that an SCF with a closed shell reached, and there are no satellites, widths or intensities. Few atoms lie beside a dilute defect, so a shift doesn't show that its peak could be seen. A small v is a vacancy.", "lab_check": "This method missed its lab check, whose mark was a mean miss of 25%. On 36 shifts of a host's atom with one or two known bonds changed, r²SCAN's mean miss was 0.63 eV, or 56% of the measured shifts' mean size (59% in HSE06 and 52% in PBEsol). Of the 34 that were measured at 0.3 eV or more, it gave 33 the right sign and 1 almost no shift, but it gave the smaller shift of Si–H in silicon the wrong sign. All are lines of O, C, Si, Ge or As, so no metal's line was checked, and none was measured at a lone defect in a bulk crystal. They are of the same bond at a surface, at an interface or in a film, where its strain, screening and charge differ. Our shift was too large in 13 of the 14 where our defect was charged (mostly O–H), and too small in 15 of the 22 where it was neutral. On 6 shifts between two forms of a guest, mostly in heavily doped or implanted samples, r²SCAN's mean miss was 2.55 eV (89%), with every sign right. Most of that miss is from two shifts in SiO₂ between forms of opposite charge, which it made about 2.5 times too large.", "known_error": "In our tests in r²SCAN, a cell about twice as large moved 35 shifts at 16 charged defects by a mean 0.02 eV (1.5% of their mean size) and at most 0.08, and 12 shifts at 6 neutral ones by a mean 0.04 eV (6%) and at most 0.15, at a deep defect in silicon. A cutoff of 600 eV with harder PAW files for the light elements moved 20 shifts by a mean 0.01 eV (0.7%). Like atoms' core levels in the perfect cells differ by up to 0.04 eV, and mostly by under 0.01, so a shift of under 0.1 eV means little. Searching 61 defects again, with three times the random moves, found a lower state at 7 of their 183 stable charges (4%).", "notes": ["Any electrons in the empty site are counted in its neighbours' Bader charges, and can be shared out unevenly among like atoms, so only their sum is reliable.", "In our tests on a few gas molecules, this PAW file for Hf, with its frozen core, made Hf 4f shifts from the HfO₂ molecule's line about 0.3 eV (19%) larger than all-electron ΔSCF's in PySCF."], "lines": [{"line": "Hf 4f", "atom": "Hf1", "which": "the defect's own Hf", "neighbours_in_r²SCAN": "6 O at 2.02 to 2.24 Å", "Bader_charge_in_r²SCAN_e": 2.5, "against": "the line of Hf_Zr(0) in the same crystal", "shift_eV": {"r²SCAN": -0.38, "HSE06": -0.38, "PBEsol": -0.33}, "agreement_between_methods": "The three methods agree on the sign. They span 0.05 eV, or 14% of their mean size.", "parts_in_r²SCAN_eV": {"initial_state": -0.11, "screening": -0.27}, "alignment_and_images_included_in_r²SCAN_eV": -0.04, "reference_sites_in_r²SCAN": [{"neighbours": "7 O at 2.04 to 2.25 Å", "Bader_charge_e": 2.65}]}, {"line": "O 1s", "atom": "O4", "which": "the O whose bonds the defect changes most, or one of several such, which is on or near a site of its own, 2.1 Å from the nearest part of the defect", "neighbours_in_r²SCAN": "1 Hf at 2.11 Å and 3 Zr at 2.15 to 2.32 Å", "Bader_charge_in_r²SCAN_e": -1.38, "against": "the line of O on the same kind of site in the perfect crystal", "shift_eV": {"r²SCAN": 0.02, "HSE06": 0.0, "PBEsol": 0.02}, "shift_from_the_mean_line_of_all_its_sites_eV": {"r²SCAN": 0.24, "HSE06": 0.25, "PBEsol": 0.25}, "agreement_between_methods": "The three methods agree that it's within 0.1 eV of zero. They span 0.02 eV.", "parts_in_r²SCAN_eV": {"initial_state": 0.07, "screening": -0.05}, "alignment_and_images_included_in_r²SCAN_eV": -0.05, "reference_sites_in_r²SCAN": [{"is_this_atom's": true, "share": 0.5, "neighbours": "4 Zr at 2.15 to 2.27 Å", "Bader_charge_e": -1.36, "shift_from_the_mean_eV": 0.22}, {"share": 0.5, "neighbours": "3 Zr at 2.05 to 2.16 Å", "Bader_charge_e": -1.3, "shift_from_the_mean_eV": -0.22}]}, {"line": "Zr 3d", "atom": "Zr8", "which": "the Zr whose bonds the defect changes most, or one of several such, which is on or near a site of its own, 2.2 Å from the nearest part of the defect", "neighbours_in_r²SCAN": "6 O at 2.05 to 2.26 Å", "Bader_charge_in_r²SCAN_e": 2.06, "against": "the line of Zr in the perfect crystal", "shift_eV": {"r²SCAN": -0.98, "HSE06": -1.09, "PBEsol": -0.85}, "agreement_between_methods": "The three methods agree on the sign. They span 0.24 eV, or 25% of their mean size.", "parts_in_r²SCAN_eV": {"initial_state": -0.43, "screening": -0.55}, "alignment_and_images_included_in_r²SCAN_eV": -0.05, "reference_sites_in_r²SCAN": [{"neighbours": "7 O at 2.05 to 2.27 Å", "Bader_charge_e": 2.66}]}], "structure_in_r²SCAN": {"shape": "One Hf lies on a 7-fold site of Zr, with 6 O at 2.02 to 2.24 Å. A 4-fold site of O is empty, 2.29 Å from the Hf. The empty site of O is of kind 1 of 2, which has 4 Zr at 2.15 to 2.27 Å in the perfect crystal.", "largest_force_eV_per_Å": 0.03, "triplet_above_the_closed_shell_at_this_structure_and_k_point_eV": 1.24, "nearest_and_most_shifted_atoms": {"columns": "atom, x, y and z (Å from the defect's middle), Bader charge (e), and initial-state shift (eV; Hf 4f, O 1s and Zr 3d) from its own site in the perfect crystal, or for one of the defect's own atoms from its reference", "rows": ["Hf1 -0.554 -0.794 0.616 +2.50 -0.11", "O2 -1.742 -2.266 1.338 -1.29 +0.04", "O3 -2.226 0.360 0.296 -1.31 +0.00", "O4 0.129 0.713 1.932 -1.38 +0.07", "O5 1.016 -1.854 -0.370 -1.37 +0.05", "O6 -1.305 -1.441 -1.281 -1.31 +0.01", "Zr7 -0.099 2.289 -2.027 +2.39 -0.23", "Zr8 2.120 -0.317 -1.613 +2.06 -0.43", "O9 0.587 -1.820 2.248 -1.36 +0.01", "Zr10 1.706 1.838 1.006 +2.42 -0.43", "O11 0.993 3.267 -0.393 -1.38 +0.18", "O12 2.879 0.343 0.285 -1.32 +0.07", "O13 0.977 0.718 -3.204 -1.37 +0.13", "O14 -1.816 1.166 -2.321 -1.31 -0.01", "O15 3.339 1.165 -2.342 -1.30 -0.01", "Zr16 -3.019 -0.326 -1.599 +2.66 -0.01"]}, "references": {"Hf_Zr(0)": "One Hf lies on a 7-fold site of Zr, with 7 O at 2.04 to 2.25 Å."}, "primitive_cell_Å": ["5.1534 0.0000 -0.0098", "0.0000 5.2249 0.0000", "-0.8617 0.0000 5.2606"], "supercell_matrix": [[-1, -2, -1], [1, -2, 1], [-2, 1, 1]], "nearest_image_Å": 12.5}, "run_times": ["r²SCAN relaxation in VASP, with core levels and a triplet's single point, 2 runs (143 to 144 atoms): 529 to 1,102 s each on 16 vCPUs (AMD EPYC).", "r²SCAN relaxation of the perfect cell in VASP, with core levels and Bader charges (144 atoms): 405 s on 16 vCPUs (AMD EPYC).", "r²SCAN single point in VASP, and its Bader charges in critic2, 3 runs (143 to 144 atoms): 200 to 312 s each on 16 vCPUs (AMD EPYC, Intel Xeon).", "r²SCAN single points without a core hole and with each, in VASP, from a semilocal warm-up, 4 runs (143 to 144 atoms): 525 to 1,855 s each on 16 vCPUs (AMD EPYC, Intel Xeon).", "HSE06 single point without a core hole, in VASP, from a semilocal warm-up, 3 runs (143 to 144 atoms): 1,252 to 1,439 s each on 16 vCPUs (AMD EPYC, Intel Xeon).", "HSE06 single point with a core hole, in VASP, from a semilocal warm-up, 7 runs (143 to 144 atoms): 1,145 to 1,528 s each on 16 vCPUs (AMD EPYC, Intel Xeon).", "PBEsol single points without a core hole and with each, in VASP, from a semilocal warm-up, 4 runs (143 to 144 atoms): 236 to 630 s each on 16 vCPUs (AMD EPYC, Intel Xeon).", "PBEsol single point without a core hole, in VASP, from a semilocal warm-up (144 atoms): 140 s on 16 vCPUs (AMD EPYC)."]}